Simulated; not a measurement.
{"formula": "TiRhBi", "space_group": "F-43m", "property": "Seebeck coefficient against doping and temperature", "of": {"carriers": "electrons"}, "method": {"name": "Boltzmann equation at a constant relaxation time, on r²SCAN's bands with spin–orbit coupling", "program": "The DFT code and BoltzTraP2 26.3.1", "known_error": "In our tests on 18 doped crystals with gaps under 1 eV in r²SCAN, it missed 76 measured coefficients by 24 μV/K in the median, and nine in ten by under 100."}, "notes": ["BoltzTraP2 interpolated the bands from 116 k-points that symmetry leaves distinct, and misses further points near the edges by about 2 meV.", "Each mass is that of one parabolic band with as many electrons and the same conductivity or Seebeck coefficient. Those are of the electrons alone, and count the undoped crystal's own among them.", "While one sign of carrier conducts, the coefficient depends on how the relaxation time changes with energy, and not on its length. The second set of values has scattering in proportion to the density of states, which in doped crystals missed measurements by more, nearly always falling short, and sometimes had the wrong sign.", "Doping only moves the Fermi level in the static crystal's bands, which is crude at 10²¹ per cm³. Phonon drag and polarons are left out, and whether the crystal can be so doped or so heated isn't calculated."], "caution": "Some of these results are doubtful; see the notes after them.", "structure": {"cell": {"a": 6.231}, "sites": [["Ti", "4a", 0, 0, 0], ["Rh", "4c", 0.25, 0.25, 0.25], ["Bi", "4b", 0.5, 0.5, 0.5]], "relaxed_in": "r²SCAN", "starting_structure": "a calculated one from the Open Quantum Materials Database"}, "values": {"net_doping_per_cm3": [1e+18, 1e+19, 1e+20, 1e+21], "seebeck_coefficient_microvolt_per_K": {"300 K": [-650, -454, -276, -159], "600 K": [-789, -623, -428, -245], "900 K": [166, -390, -485, -296]}, "seebeck_coefficient_with_scattering_by_density_of_states_microvolt_per_K": {"300 K": [-520, -323, -136, -10], "600 K": [-604, -473, -278, -107], "900 K": [403, -12, -354, -182]}, "conductivity_over_relaxation_time_1e18_per_ohm_m_s": {"300 K": [0.02, 0.19, 1.8, 12], "600 K": [0.011, 0.11, 1.1, 10], "900 K": [0.1, 0.12, 0.87, 8.3]}, "undoped_seebeck_coefficient_microvolt_per_K": {"600 K": 268, "900 K": 240}, "undoped_seebeck_coefficient_with_scattering_by_density_of_states_microvolt_per_K": {"600 K": 535, "900 K": 429}, "undoped_conductivity_over_relaxation_time_1e18_per_ohm_m_s": {"600 K": 0.0031, "900 K": 0.11}, "undoped_carriers_of_each_sign_per_cm3": {"600 K": 9.1e+16, "900 K": 3.5e+18}, "fermi_level_above_the_conduction_band_bottom_eV": {"300 K": [-0.12, -0.06, 0.0, 0.08], "600 K": [-0.34, -0.22, -0.1, 0.02], "900 K": [-0.48, -0.4, -0.23, -0.05]}, "conductivity_mass_in_electron_masses": {"300 K": [1.4, 1.5, 1.6, 2.3], "600 K": [2.5, 2.5, 2.6, 2.8], "900 K": [3.2, 3.2, 3.3, 3.4]}, "seebeck_mass_in_electron_masses": {"300 K": [3.4, 3.4, 3.9, 6.7], "600 K": [6.4, 6.4, 6.5, 7.0], "900 K": [6.9, 7.0, 7.0, 7.1]}, "highest_power_factor_over_relaxation_time_1e10_W_per_m_K2_s": {"300 K": 32, "600 K": 60, "900 K": 73}, "doping_at_that_power_factor_per_cm3": {"300 K": 1e+21, "600 K": 1e+21, "900 K": 1e+21}, "seebeck_coefficient_at_that_power_factor_microvolt_per_K": {"300 K": -159, "600 K": -245, "900 K": -296}, "gap_of_these_bands_eV": 0.87}, "ground_state": {"method": "r²SCAN", "program": "dft", "energy_above_hull_meV_per_atom": 0, "magnetic_order": "none"}, "notes_on_the_results": {"notes": ["The undoped crystal's own electrons and holes change the coefficient by 10 μV/K or more up to 10¹⁸ per cm³ at 600 K and up to 10¹⁹ at 900 K, and the second set's often at heavier doping and lower temperature too. Those values, of which some even have their sign reversed, hang on the gap, and on giving electrons and holes the same relaxation time.", "The bands have a gap of 0.87 eV, against a gap of 0.91 eV without spin–orbit coupling.", "Within 0.3 eV of their bottom, the conduction bands have minima at X (3 valleys) and at X (3 valleys, 0.09 eV higher). Valleys with a barrier of under 15 meV between them count as one.", "The undoped values hang on the gap, and the coefficient above all on the assumption that electrons and holes have the same relaxation time. At 600 K they hold only for a perfect crystal, since a real one's defects can outnumber so few carriers. At 300 K the gap is too wide for the sums to give them.", "The highest power factor is sought among the dopings of 10¹⁷ to 10²¹ per cm³ that give the coefficient the carriers' own sign, and leave the Fermi level within 0.5 eV of the gap. At 300, 600 and 900 K it is still rising at one of those limits.", "The remaining notes are on the crystal's structure and ground state.", "Spin–orbit coupling narrows the gap in r²SCAN little, if at all. In our tests on such compounds of Pb, Bi or Po, that gap was typically 20 to 30% narrower than HSE06's, which may itself be too wide."]}, "run_times": {"this_property": ["r²SCAN+SOC single point with band energies, 3 runs (3 atoms, 7×7×7 k-mesh): from 7 s (bands at 18 k-points) to 13 s (bands at 103 k-points) on 4 vCPUs (AMD EPYC), summing to 31 s.", "BoltzTraP2, band interpolation and Boltzmann transport (3 atoms, 16 bands, 116 irreducible k-points): 17 s on 4 vCPUs (Intel Xeon).", "BoltzTraP2, band interpolation and search for valleys (3 atoms, 16 bands, 116 irreducible k-points): 9 s on 4 vCPUs (Intel Xeon).", "Together these used 3.8 vCPU-minutes."]}}